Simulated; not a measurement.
{"formula": "Ag4TiS4", "space_group": "I-42m", "property": "orbital make-up of the electronic states", "method": {"name": "r²SCAN, with Löwdin's projections of the states", "program": "our DFT code", "known_error": "In our tests on 61 crystals, our DFT code and VASP agreed within 0.05 eV on a centre and 1 point on a share nine times in ten, but another choice of orbitals often changes a share by 10 to 60% of itself, and typically moves a centre by 0.1 eV, or by 0.3 for an early metal's d and 0.7 for a metal's p."}, "notes": ["Our DFT code projects the states on free atoms' orbitals, made orthogonal by Löwdin's method, and our own script averages over energy, so counts and shares are approximate.", "A shell's centre is the mean energy of the middle 80% of its filled states, over all its element's atoms, and its marks are the means around their 10% and 90% points. Its count includes its share of the bonds, so a formally empty shell has one too.", "Energies are from the valence-band top, and states are counted down to −12 eV, or −17 for Ti 3d and S 3p. A shell may have gaps between its marks, so its centre is a mean and needn't be a level. Weight in a distant band can pull a mark far out, and the centre too.", "The shares of the highest filled and the lowest empty state are means over any states that are degenerate with them. Those within 0.3 eV can differ, since a flatter band nearby can outweigh that state.", "The rest of the states lies in shells that aren't named, such as most elements' outer s, or in no orbital, as between the atoms. Most metals' empty p shells aren't projected on, so their neighbours' counts and shares take in part of that weight.", "The remaining notes are on the crystal's structure and ground state.", "r²SCAN puts Cu's and Ag's filled d levels too high, so such a compound's gap is typically 0.6 to 1.1 eV too narrow, and can close."], "values": {"filled_shells": {"Ag 4d": {"electrons_per_atom": 9.8, "centre_eV": -3.56, "lower_mark_eV": -4.9, "upper_mark_eV": -1.7}, "Ti 3d": {"electrons_per_atom": 2.8, "centre_eV": -2.84, "lower_mark_eV": null, "upper_mark_eV": -1.1}, "S 3p": {"electrons_per_atom": 4.8, "centre_eV": -3.28, "lower_mark_eV": -5.2, "upper_mark_eV": -0.7}}, "shares_within_0.3_eV_of_the_valence_band_top_percent": {"S 3p": 66, "Ag 4d": 31, "Ti 3d": 1, "the rest": 3}, "shares_within_0.3_eV_of_the_conduction_band_bottom_percent": {"Ti 3d": 59, "S 3p": 5, "Ag 4d": 3, "the rest": 33}, "shares_of_the_highest_filled_state_percent": {"S 3p": 67, "Ag 4d": 31, "the rest": 2}, "shares_of_the_lowest_empty_state_percent": {"Ti 3d": 72, "Ag 4d": 4, "S 3p": 3, "the rest": 22}}, "structure": {"cell": {"a": 6.045, "c": 10.713}, "sites": [["Ag", "4c", 0, 0.5, 0], ["Ag", "4e", 0, 0, 0.2984], ["Ti", "2a", 0, 0, 0], ["S", "8i", 0.2179, 0.2179, 0.1268]], "relaxed_in": "r²SCAN", "starting_structure": "a calculated one, made by putting other elements into a structure from the Materials Project or the Crystallography Open Database and relaxing it with the learned potential PET-OMat"}, "ground_state": {"method": "r²SCAN", "program": "our DFT code", "energy_above_hull_meV_per_atom": 7, "magnetic_order": "none"}, "notes_on_the_results": {"notes": ["Part of Ti 3d lies far down, among the s bands, which pull its lower mark down to −7.1 eV, so that isn't given as a value."]}, "run_times": {"this_property": ["Our DFT code, r²SCAN single point with density of states (9 atoms, 5×5×5 k-mesh, 11×11×11 k-mesh for the density of states): 17 s on 16 vCPUs (AMD EPYC)."]}}